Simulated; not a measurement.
{"formula": "RbCdIn6", "space_group": "P4/mmm", "property": "relaxed structure and formation energy", "method": {"name": "r²SCAN", "program": "dft", "known_error": "On alloys and other crystals with few anions or none in our tests, it missed measured formation enthalpies by 0.05 eV per atom and volumes by 1.5% on average. Its competing phases and elements may have used any of our builds. Put on one zero, their energies agreed within 0.13 meV per atom in nine of ten, but about one magnetic run in fifty ended in another state."}, "notes": ["A learned potential took the relaxation's first steps, and DFT finished it. No distortion of lower symmetry was looked for, except any that an order of spins or orbitals brings, so the crystal may be unstable against one.", "The hull is built from a list of measured and predicted phases of these elements, in the same method. Most of those were relaxed by a learned potential and then loosely by DFT, which in a few left the potential's cell as it was.", "The states at the Fermi level are averaged over about 0.1 eV.", "A label such as In1 counts that element's sites, in the structure's order.", "The formation energy is relative to bcc Rb, hcp Cd and tetragonal In.", "Our list of phases has no other structure of this formula, so none was compared."], "structure": {"cell": {"a": 5.134, "c": 9.048}, "sites": [["Rb", "1a", 0, 0, 0], ["Cd", "1b", 0, 0, 0.5], ["In", "2h", 0.5, 0.5, 0.1594], ["In", "4i", 0, 0.5, 0.3284]], "relaxed_in": "r²SCAN", "before_relaxation": {"source": "a calculated one from the Alexandria database", "space_group": "P4/mmm", "cell": {"a": 5.238, "c": 9.075}, "sites": [["Rb", "1a", 0, 0, 0], ["Cd", "1b", 0, 0, 0.5], ["In", "2h", 0.5, 0.5, 0.1611], ["In", "4i", 0, 0.5, 0.3283]]}}, "values": {"formation_energy_eV_per_atom": -0.168, "energy_above_hull_meV_per_atom": 1, "cohesive_energy_eV_per_atom": 2.19, "band_gap_eV": 0.0, "states_at_fermi_level_per_eV_per_atom": 0.28, "unenhanced_sommerfeld_coefficient_mJ_per_K2_per_mol_of_atoms": 0.65, "density_g_per_cm3": 6.17, "volume_Å3_per_atom": 29.81, "magnetic_order": "none", "dimensions_of_bonding": 3, "is_polar": false, "nearest_neighbours_Å": {"In–In": 2.88, "Cd–In": 3.0, "Rb–In": 3.91}, "neighbours": {"Rb": "16 In (8 at 3.91 and 8 at 3.93 Å)", "Cd": "8 In at 3.00 Å [cube]", "In1": "5 In (1 at 2.88 and 4 at 2.99 Å) and 4 Rb at 3.91 Å", "In2": "7 In (2 at 2.99, 1 at 3.11 and 4 at 3.63 Å), 2 Cd at 3.00 Å and 2 Rb at 3.93 Å"}, "lowest_mixture_of_other_formulas": [{"formula": "RbIn7", "space_group": "P4/mmm", "share_of_atoms": 0.769, "formation_energy_eV_per_atom": -0.173, "structure_is_by_analogy": true}, {"formula": "RbCd13", "space_group": "Fm-3c", "share_of_atoms": 0.135, "formation_energy_eV_per_atom": -0.089, "structure_is_from": "the Materials Project"}, {"formula": "RbIn4", "space_group": "I4/mmm", "share_of_atoms": 0.096, "formation_energy_eV_per_atom": -0.243, "structure_is_from": "the Materials Project"}], "energy_above_that_mixture_meV_per_atom": 1}, "notes_on_the_results": {"notes": ["The relaxed crystal is itself among the listed phases, one from Alexandria.", "No moments survive from a start with parallel spins."]}, "run_times": {"relaxation_and_ground_state": ["The learned potential PET-MAD, first guess at the structure, which DFT may not use (8 atoms): 11 s on 4 vCPUs (AMD EPYC).", "r²SCAN single point, 4 runs (8 atoms): from 9 s (128 k-points, light settings) to 18 s (384 k-points) on 4 vCPUs (Intel Xeon), summing to 59 s.", "r²SCAN relaxation (8 atoms, 150 k-points, 4 steps): 19 s on 4 vCPUs (Intel Xeon).", "r²SCAN single point with band energies (8 atoms, 192 k-points, bands at 108 k-points): 7 s on 16 vCPUs (Intel Xeon).", "Together these used 7.8 vCPU-minutes."]}}